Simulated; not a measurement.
{"formula": "Zr3Ga7", "space_group": "C2/m", "property": "electric field gradients and quadrupole couplings", "method": {"name": "r²SCAN", "program": "dft", "known_error": "In our tests on 74 crystals, 83 quadrupole couplings of various elements lay typically 10% from the measured ones, and within 25% four times in five, though small ones can be far off."}, "notes": ["The gradients are for atoms at rest. Vzz is the tensor's principal value of largest size. A coupling is the size of eQVzz/h, for the isotope's tabulated quadrupole moment Q (Stone, IAEA, INDC(NDS)-0833, 2021). A site's number counts its element's sites in the structure's order."], "caution": "Some of these results are doubtful; see the notes after them.", "structure": {"cell": {"a": 15.347, "b": 3.99, "c": 5.79, "beta": 99.65}, "sites": [["Zr", "2a", 0, 0, 0], ["Zr", "4i", 0.1832, 0, 0.5947], ["Ga", "2c", 0, 0, 0.5], ["Ga", "4i", 0.2102, 0, 0.1043], ["Ga", "4i", 0.3923, 0, 0.7191], ["Ga", "4i", 0.4073, 0, 0.208]], "relaxed_in": "r²SCAN", "starting_structure": "a calculated one from the Alexandria database"}, "values": {"sites": {"Zr1": {"Vzz_1e21_V_per_m2": 2.08, "asymmetry": 0.43, "isotope": "91Zr", "quadrupole_coupling_size_MHz": 8.84, "highest_NQR_line_MHz": 2.56}, "Zr2": {"Vzz_1e21_V_per_m2": -1.38, "asymmetry": 0.29, "isotope": "91Zr", "quadrupole_coupling_size_MHz": 5.87, "highest_NQR_line_MHz": 1.73}, "Ga1": {"Vzz_1e21_V_per_m2": 10.2, "asymmetry": 0.61, "Vzz_axis": "along b", "isotope": "69Ga", "quadrupole_coupling_size_MHz": 42.1, "highest_NQR_line_MHz": 22.3}, "Ga2": {"Vzz_1e21_V_per_m2": -7.87, "asymmetry": 0.24, "Vzz_axis": "towards a neighbouring Zr", "isotope": "69Ga", "quadrupole_coupling_size_MHz": 32.5, "highest_NQR_line_MHz": 16.4}, "Ga3": {"Vzz_1e21_V_per_m2": 8.54, "asymmetry": 0.27, "Vzz_axis": "at 46° to its shortest bond (to Ga)", "isotope": "69Ga", "quadrupole_coupling_size_MHz": 35.3, "highest_NQR_line_MHz": 17.9}, "Ga4": {"Vzz_1e21_V_per_m2": 10.6, "asymmetry": 0.0, "Vzz_axis": "at 86° to its shortest bond (to Zr)", "isotope": "69Ga", "quadrupole_coupling_size_MHz": 43.9, "highest_NQR_line_MHz": 22.0}}}, "ground_state": {"method": "r²SCAN", "program": "dft", "energy_above_hull_meV_per_atom": 35, "magnetic_order": "none"}, "notes_on_the_results": {"notes": ["By Löwdin's projections, Ga1's p orbital along the axis of Vzz holds 0.56 electrons, and the two across it 0.77 each on average; Ga3's p orbital along the axis of Vzz holds 0.59 electrons, and the two across it 0.77 each on average; Ga4's p orbital along the axis of Vzz holds 0.54 electrons, and the two across it 0.76 each on average. These counts move charge from anions to cations, so they compare only between sites with like neighbours, and to about 0.03 electron. In our tests such counts followed large changes of a gradient, but not always those of about 10%.", "At Zr1 and Zr2, a coarser mesh of k-points may change the gradient by up to a quarter, or by 0.04 × 10²¹ V/m² where it is small."]}, "run_times": {"this_property": ["r²SCAN single point with electric field gradients, 2 runs (10 atoms): 30 s (1,200 k-points) and 42 s (2,520 k-points) on 16 vCPUs (AMD EPYC).", "r²SCAN single point (10 atoms, 588 k-points): 21 s on 16 vCPUs (AMD EPYC).", "Together these used 25 vCPU-minutes."]}}